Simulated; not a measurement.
{"formula": "Ce2TaWN6", "space_group": "P2_1/c", "property": "orbital make-up of the electronic states", "method": {"name": "r²SCAN, with Löwdin's projections of the states", "program": "our DFT code", "known_error": "In our tests on 61 crystals, our DFT code and VASP agreed within 0.05 eV on a centre and 1 point on a share nine times in ten, but another choice of orbitals often changes a share by 10 to 60% of itself, and typically moves a centre by 0.1 eV, or by 0.3 for an early metal's d and 0.7 for a metal's p."}, "notes": ["Our DFT code projects the states on free atoms' orbitals, made orthogonal by Löwdin's method, and our own script averages over energy, so counts and shares are approximate.", "A shell's centre is the mean energy of the middle 80% of its filled states, over all its element's atoms, and its marks are the means around their 10% and 90% points. Its count includes its share of the bonds, so a formally empty shell has one too.", "What a shell has below the lowest energy that is counted, as in the 2s bands of N, O and F, is left out, so its count can be short.", "Energies are from the Fermi level, and states are counted down to −12 eV. A shell may have gaps between its marks, so its centre is a mean and needn't be a level. Weight in a distant band can pull a mark far out, and the centre too.", "Densities of states are of both spins, and are converged to about 5%, except beside narrow peaks and in dips. Those at the Fermi level are averaged over about 0.1 eV, so beside a steep edge they take in its tail.", "The rest of the states lies in shells that aren't named, such as most elements' outer s, or in no orbital, as between the atoms. Most metals' empty p shells aren't projected on, so their neighbours' counts and shares take in part of that weight.", "The d shell of Ce is wide enough to take in part of the neighbours' states, so its weight in the filled states and at the Fermi level can be too high.", "The remaining notes are on the crystal's structure and ground state.", "r²SCAN leaves the 4f electron of trivalent Ce at the Fermi level, which can make an insulator a metal. A partly filled 4f shell has several states in r²SCAN, and a calculation can end in one that is up to 0.1 eV per atom above the lowest."], "caution": "The crystal's structure or ground state is in some doubt; see the notes after the results.", "values": {"filled_shells": {"Ce 5d": {"electrons_per_atom": 1.5, "centre_eV": -4.21, "lower_mark_eV": -6.1, "upper_mark_eV": -2.1}, "Ce 4f": {"electrons_per_atom": 1.0, "centre_eV": -1.82, "lower_mark_eV": -4.1, "upper_mark_eV": -0.1}, "Ta 5d": {"electrons_per_atom": 2.6, "centre_eV": -4.63, "lower_mark_eV": -6.4, "upper_mark_eV": -2.0}, "W 5d": {"electrons_per_atom": 3.4, "centre_eV": -5.1, "lower_mark_eV": -6.5, "upper_mark_eV": -2.1}, "N 2p": {"electrons_per_atom": 4.0, "centre_eV": -3.76, "lower_mark_eV": -6.2, "upper_mark_eV": -1.7}}, "states_at_the_fermi_level_per_eV_per_atom": 0.37, "mean_states_per_eV_per_atom_in_ranges_from_the_fermi_level": {"−1.5 to 0 eV": 0.16, "−0.3 to 0 eV": 0.26, "0 to 0.3 eV": 1.09, "0 to 1.5 eV": 1.92}, "shares_at_the_fermi_level_percent": {"Ce 4f": 73, "W 5d": 10, "N 2p": 8, "Ta 5d": 6, "Ce 5d": 2, "the rest": 1}, "states_at_the_fermi_level_per_eV_per_atom_of_its_element": {"Ce 5d": 0.038, "Ce 4f": 1.36, "Ta 5d": 0.23, "W 5d": 0.38, "N 2p": 0.05}}, "structure": {"cell": {"a": 5.554, "b": 5.651, "c": 9.655, "beta": 125.03}, "sites": [["Ce", "4e", 0.2559, 0.0483, 0.7502], ["Ta", "2a", 0, 0, 0], ["W", "2d", 0.5, 0, 0.5], ["N", "4e", 0.1661, 0.0223, 0.2532], ["N", "4e", 0.2482, 0.6968, 0.045], ["N", "4e", 0.3498, 0.2032, 0.0461]], "relaxed_in": "r²SCAN", "starting_structure": "a calculated one from the Alexandria database"}, "ground_state": {"method": "r²SCAN", "program": "our DFT code", "energy_above_hull_meV_per_atom": 12, "magnetic_order": "antiferromagnetic", "kind_of_order_is_decided_in_this_method": false}, "notes_on_the_results": {"notes": ["Within 1.5 eV of the Fermi level the density of states, per eV and atom and averaged over about 0.1 eV, is highest (3.91) at +0.60 eV. It stays above half of that from +0.23 to +0.97 eV. Unaveraged, it is under 0.002, as in a gap or a very light band, from about −1.02 to −0.67 eV.", "These states are calculated without spin–orbit coupling, which would split Ce 4f, Ta 5d and W 5d.", "The remaining notes are on the crystal's structure and ground state.", "The magnetic order is undecided, since the lowest states are too close to rank with confidence. DFT often gives a metal weak moments that the real one lacks, so this one's may not be real.", "Spin–orbit coupling takes the ground state's density of states at the Fermi level from 0.37 to 0.56 per eV per atom. So large a change may come from a sharp peak, and is then unreliable.", "Spin–orbit coupling takes the ground state's largest spin moment from 0.22 to 0.08 μB."]}, "run_times": {"this_property": ["Our DFT code, r²SCAN single point with density of states (40 atoms, 112 k-points, 768-point k-mesh for the density of states, spin-polarised): 5.7 min on 16 vCPUs (AMD EPYC)."]}}